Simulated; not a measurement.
{"formula": "VS3O9", "space_group": "Cc", "property": "band gap", "method": {"name": "HSE06, without phonons or spin–orbit coupling", "program": "dft", "known_error": "In our tests on seven magnetic oxides of Ti or V, HSE06's gap was 0.9 to 2.2 eV wider than the measured one."}, "notes": ["Whether the gap is direct is judged in the zone of the magnetic cell, which is twice as large as the crystal's primitive cell and folds its bands.", "HSE06 can hold up moments and open a false gap in a compound that is really a metal, as many with one d electron or a mixed valence are.", "The remaining notes are on the crystal's structure and ground state.", "r²SCAN+U can choose the wrong magnetic order, or give one to a crystal that really has none."], "structure": {"cell": {"a": 13.334, "b": 6.692, "c": 9.607, "beta": 123.07}, "sites": [["V", "4a", 0, 0.2041, 0], ["S", "4a", 0.0455, 0.3383, 0.69], ["S", "4a", 0.2701, 0.0141, 0.7723], ["S", "4a", 0.3598, 0.3688, 0.7019], ["O", "4a", 0.0391, 0.3175, 0.8369], ["O", "4a", 0.0508, 0.4529, 0.1471], ["O", "4a", 0.1562, 0.0227, 0.1167], ["O", "4a", 0.2646, 0.1447, 0.8861], ["O", "4a", 0.2402, 0.4299, 0.5831], ["O", "4a", 0.3333, 0.1731, 0.3425], ["O", "4a", 0.3556, 0.123, 0.7208], ["O", "4a", 0.4132, 0.4431, 0.8709], ["O", "4a", 0.4462, 0.388, 0.6548]], "relaxed_in": "r²SCAN+U (U = 1 eV on V)", "starting_structure": "a calculated one from the Alexandria database"}, "values": {"band_gap_eV": 1.56, "gap_type": "indirect, but nearly direct", "least_direct_gap_eV": 1.58, "sizes_of_the_largest_moments_within_atomic_spheres_μB": {"V": 2.04}}, "ground_state": {"method": "r²SCAN+U", "program": "dft", "energy_above_hull_meV_per_atom": 89, "band_gap_eV": 1.07, "magnetic_order": "antiferromagnetic"}, "run_times": {"this_property": ["HSE06 single point with band energies (52 atoms, 12 k-points, bands at 6 k-points, spin-polarised): 2.4 min on 32 vCPUs (Intel Xeon).", "PBEsol+U single point (52 atoms, 6 k-points, spin-polarised): 27 s on 4 vCPUs (AMD EPYC).", "HSE06 single point (52 atoms, 12 k-points, spin-polarised): 76 s on 32 vCPUs (Intel Xeon).", "Together these used 2.0 vCPU-hours."]}}